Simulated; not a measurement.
{"material": "amorphous P₁O₂.₁₄N₀.₂₄ on monolayer MoS₂", "family": "amorphous insulators on monolayer channels", "design": {"channel": "MoS2", "host": "P", "guest": null, "share": 0.1, "nitrogen": 0.1}, "what": "one periodic stack of amorphous P₁O₂.₁₄N₀.₂₄ and monolayer MoS₂, with two interfaces", "formula": "Mo12H8N9O83P37S24", "method": "A stack is periodic, with one perfect trigonal prismatic sheet of 12 formula units between the two faces of a film of the insulator. The film was melted and quenched alone by the learned potential PET-MAD, with every mass set to 25 u, and four hydrogens on each face, which extra anions balance (two H₂O in an oxide). Restraints kept it within 21 Å, the anions apart, and each hydrogen on an anion near its face. That potential, with D3's dispersion, laid the sheet on the film and set the stack's height. Then r²SCAN+rVV10 relaxed its atoms for up to about eight steps at Γ, and r²SCAN at one other k-point lined up the sheet and the film's middle by the potentials at their atoms. The insulator's edges are medians over 4 cells of the glass alone, which PET-MAD quenched and r²SCAN relaxed. They are from PBE0 with 1/ε∞ of exact exchange, in one snapshot of PET-MAD's zero-point and 300 K vibrations. The sheet is cut from the 2H crystal, as r²SCAN+rVV10 relaxes that. Its edges are the free sheet's in HSE06, each moved as spin–orbit coupling moves r²SCAN's. The code is our DFT code, but for the crystal, the spin–orbit shifts and the glass's ε∞, which are VASP's.", "check_against_measurements": {"summary": "This method failed its check, against 20 barriers for holes by photoemission on MoS₂ and WS₂ of one or more layers. A change of insulator was 1.31 eV off (root mean square), where 0.5 was allowed and predicting no change gives 1.28. The values were 1.0 eV off, and the worst, one each of TiO₂ and ZnO, 2.5 eV. Three changes of channel on silica were 0.95 eV off, against 0.57. Six conduction edges by internal photoemission were from 0.4 eV too low to 1.4 eV too high. These figures are from before hydrogen was tethered to the anions in the melt. The channel's gap, which the barrier for electrons subtracts, is unchecked, as are the density, the permittivity and the bonds.", "properties": {}}, "caveats": ["The barriers rest on the dipoles of the film's faces, which the potential and the assumed amount of hydrogen set, and the standard errors leave that out. The potential feels no long-range field, and nothing keeps a film unpolarised. So a stack's barriers are for the film's middle, between faces whose own can differ by 2 eV. An insulator that is grown on a sheet may meet it quite differently, and its screening of the sheet's gap isn't included.", "A stack has a gap if r²SCAN gives it over 0.3 eV at its one k-point. The others are averaged in, and the mean is unsound if they are the majority.", "By our own rule, a cell is partly crystallised if its cations' strongest Bragg peak is over half a perfect crystal's. Glassy ones have 0.15 to 0.4 of it, and some lie between.", "The hybrid's gaps of these glasses can miss those of real films by about 2 eV either way. Silica's is 9.9 eV against a measured 8.9 (Afanas'ev and Stesmans, 2000).", "The quick quench leaves defects in some films, such as molecules of water, or silicon with under four anions."], "this_stack": {"electron_barrier_ev": null, "hole_barrier_ev": null, "r2scan_gap_at_one_k_point_ev": 0.076}, "mean_of_all_stacks": {"electron_barrier_ev": null, "hole_barrier_ev": null, "percent_with_a_gap": 43.75}, "partly_crystallised": false, "strongest_bragg_peak_of_the_cations": 0.274, "closest_pair_across_without_hydrogen": {"atoms": "S–O", "angstrom": 2.8}, "hydrogens_on_no_anion": 0, "oxygens_with_two_or_more_hydrogens": 1, "quench_ps": 15.0, "structure_from_learned_potential": {"lattice_angstrom": [[11.0, 0.0, 0.0], [-5.5, 9.526, 0.0], [0.0, 0.0, 27.694]], "sites_fractional": [["Mo", 0.1532, 0.6605, 0.0514], ["S", 0.8212, 0.3274, 0.9954], ["S", 0.8197, 0.3274, 0.1073], ["Mo", 0.3197, 0.9949, 0.051], ["S", 0.9875, 0.6611, 0.9947], ["S", 0.9859, 0.6613, 0.1069], ["Mo", 0.1552, 0.1609, 0.052], ["S", 0.82, 0.8269, 0.9942], ["S", 0.8199, 0.8281, 0.1061], ["Mo", 0.3199, 0.4932, 0.0532], ["S", 0.9901, 0.1615, 0.9956], ["S", 0.9868, 0.1597, 0.1076], ["Mo", 0.4861, 0.8285, 0.052], ["S", 0.1554, 0.4934, 0.9964], ["S", 0.1522, 0.4943, 0.1084], ["Mo", 0.4869, 0.3272, 0.0517], ["S", 0.1546, 0.9965, 0.9949], ["S", 0.1541, 0.9936, 0.1075], ["Mo", 0.6536, 0.6607, 0.0512], ["S", 0.321, 0.3289, 0.9961], ["S", 0.3215, 0.3265, 0.1087], ["Mo", 0.8209, 0.9944, 0.0504], ["S", 0.4844, 0.6603, 0.9975], ["S", 0.4887, 0.663, 0.1086], ["Mo", 0.6526, 0.1608, 0.0509], ["S", 0.3196, 0.8273, 0.9952], ["S", 0.3192, 0.8287, 0.1077], ["Mo", 0.8205, 0.4943, 0.0508], ["S", 0.4864, 0.1618, 0.9949], ["S", 0.4866, 0.1604, 0.1076], ["Mo", 0.9878, 0.8284, 0.0505], ["S", 0.6532, 0.4937, 0.995], ["S", 0.6545, 0.4947, 0.1074], ["Mo", 0.9877, 0.3268, 0.0517], ["S", 0.6526, 0.9936, 0.9948], ["S", 0.6547, 0.996, 0.1067], ["O", 0.7551, 0.9327, 0.5851], ["O", 0.0742, 0.6227, 0.5128], ["P", 0.2647, 0.4669, 0.2587], ["O", 0.006, 0.4961, 0.908], ["P", 0.6782, 0.6577, 0.8678], ["O", 0.5394, 0.2638, 0.6833], ["N", 0.3795, 0.7991, 0.36], ["O", 0.4721, 0.6457, 0.3381], ["P", 0.3442, 0.462, 0.6354], ["O", 0.9109, 0.2643, 0.3167], ["P", 0.7845, 0.8902, 0.3782], ["O", 0.1659, 0.5445, 0.8346], ["O", 0.0276, 0.8844, 0.7204], ["O", 0.234, 0.0261, 0.7756], ["O", 0.3114, 0.4067, 0.4516], ["O", 0.5859, 0.0055, 0.2139], ["P", 0.629, 0.1392, 0.7701], ["O", 0.1417, 0.2351, 0.5361], ["P", 0.6687, 0.0694, 0.6723], ["P", 0.7292, 0.4456, 0.576], ["P", 0.8923, 0.1135, 0.3068], ["P", 0.4782, 0.4832, 0.7949], ["P", 0.2883, 0.8613, 0.3482], ["P", 0.9877, 0.8004, 0.2354], ["O", 0.3407, 0.6001, 0.2329], ["N", 0.6292, 0.5398, 0.3147], ["N", 0.0905, 0.8568, 0.8949], ["O", 0.5678, 0.6127, 0.7597], ["N", 0.2682, 0.1792, 0.4114], ["P", 0.3158, 0.94, 0.7607], ["O", 0.6993, 0.3011, 0.8801], ["O", 0.9002, 0.1973, 0.8991], ["P", 0.7835, 0.6665, 0.3139], ["P", 0.7543, 0.2852, 0.8345], ["O", 0.5935, 0.8607, 0.762], ["O", 0.8458, 0.8114, 0.5259], ["P", 0.207, 0.0559, 0.3746], ["O", 0.1743, 0.3674, 0.6186], ["O", 0.0028, 0.6373, 0.8346], ["O", 0.7441, 0.0279, 0.2842], ["O", 0.5889, 0.5145, 0.8374], ["O", 0.0554, 0.6027, 0.6051], ["O", 0.3278, 0.1024, 0.2314], ["P", 0.6782, 0.9551, 0.2305], ["O", 0.0591, 0.9491, 0.3706], ["O", 0.0984, 0.9155, 0.2727], ["P", 0.654, 0.7743, 0.774], ["O", 0.8201, 0.8518, 0.4234], ["O", 0.9378, 0.187, 0.593], ["O", 0.4258, 0.4119, 0.609], ["O", 0.27, 0.1196, 0.3201], ["O", 0.4173, 0.8174, 0.5504], ["O", 0.3753, 0.5328, 0.8162], ["O", 0.3486, 0.6132, 0.8971], ["P", 0.9961, 0.628, 0.372], ["O", 0.2524, 0.799, 0.7805], ["P", 0.7103, 0.6547, 0.521], ["O", 0.755, 0.984, 0.4957], ["O", 0.6146, 0.7252, 0.5322], ["O", 0.9774, 0.4893, 0.3466], ["O", 0.7028, 0.2003, 0.6386], ["P", 0.2746, 0.3215, 0.4014], ["O", 0.9505, 0.4548, 0.2544], ["O", 0.9731, 0.8321, 0.8079], ["O", 0.801, 0.0511, 0.6631], ["O", 0.4316, 0.4173, 0.3751], ["O", 0.1894, 0.1428, 0.6985], ["O", 0.1681, 0.3359, 0.3744], ["O", 0.6111, 0.7958, 0.2431], ["P", 0.6303, 0.2962, 0.6418], ["O", 0.9829, 0.9938, 0.6285], ["O", 0.4178, 0.3432, 0.7759], ["O", 0.8177, 0.4372, 0.5391], ["O", 0.5313, 0.9476, 0.6674], ["N", 0.4478, 0.671, 0.4302], ["P", 0.4829, 0.5103, 0.3299], ["N", 0.8614, 0.6887, 0.2665], ["P", 0.0227, 0.5191, 0.8559], ["P", 0.0921, 0.2957, 0.5719], ["O", 0.7032, 0.5749, 0.5699], ["P", 0.9766, 0.7595, 0.8591], ["O", 0.7152, 0.1446, 0.7243], ["P", 0.34, 0.668, 0.5609], ["P", 0.884, 0.0398, 0.6181], ["O", 0.8565, 0.6284, 0.7468], ["O", 0.6827, 0.5727, 0.4774], ["P", 0.4748, 0.7463, 0.381], ["P", 0.3269, 0.5543, 0.4608], ["O", 0.1778, 0.335, 0.2282], ["P", 0.747, 0.8838, 0.531], ["O", 0.3443, 0.4937, 0.6864], ["P", 0.1375, 0.6603, 0.4603], ["O", 0.1948, 0.3504, 0.8755], ["O", 0.7635, 0.4517, 0.633], ["O", 0.5853, 0.2989, 0.5865], ["O", 0.3503, 0.5699, 0.5158], ["O", 0.9157, 0.3855, 0.8244], ["O", 0.7177, 0.1309, 0.8155], ["O", 0.0114, 0.1233, 0.2798], ["P", 0.1094, 0.5704, 0.5622], ["P", 0.2585, 0.0269, 0.2748], ["O", 0.8706, 0.0499, 0.3595], ["O", 0.8646, 0.6377, 0.358], ["P", 0.1825, 0.0216, 0.721], ["O", 0.2983, 0.976, 0.3831], ["P", 0.2674, 0.4967, 0.8595], ["O", 0.6304, 0.8729, 0.3769], ["O", 0.3215, 0.9306, 0.2965], ["O", 0.1781, 0.5362, 0.4503], ["N", 0.824, 0.6798, 0.8809], ["O", 0.0663, 0.7254, 0.215], ["O", 0.8113, 0.9967, 0.2004], ["O", 0.1588, 0.4697, 0.2988], ["O", 0.2628, 0.7977, 0.4557], ["O", 0.6827, 0.2998, 0.7849], ["O", 0.2773, 0.9551, 0.7044], ["P", 0.9976, 0.4223, 0.2993], ["O", 0.057, 0.4099, 0.5493], ["P", 0.9137, 0.777, 0.7554], ["O", 0.1264, 0.744, 0.3424], ["O", 0.9561, 0.8764, 0.198], ["O", 0.3658, 0.4315, 0.2901], ["O", 0.6865, 0.7736, 0.8297], ["N", 0.4748, 0.0429, 0.7704], ["O", 0.5907, 0.6571, 0.9087], ["O", 0.3787, 0.6143, 0.6057], ["O", 0.8006, 0.8282, 0.7487], ["O", 0.7856, 0.8071, 0.3313], ["N", 0.0066, 0.62, 0.4263], ["H", 0.5087, 0.7362, 0.2378], ["H", 0.0266, 0.6285, 0.2269], ["H", 0.1147, 0.2451, 0.2466], ["H", 0.8659, 0.9443, 0.2029], ["H", 0.9942, 0.2221, 0.8886], ["H", 0.9157, 0.2845, 0.9131], ["H", 0.4512, 0.6354, 0.9022], ["H", 0.1893, 0.9143, 0.8818]]}, "structure_after_r2scan": {"lattice_angstrom": [[11.0, 0.0, 0.0], [-5.5, 9.526, 0.0], [0.0, 0.0, 27.694]], "sites_fractional": [["Mo", 0.1628, 0.683, 0.0496], ["S", 0.8303, 0.3486, 0.994], ["S", 0.8301, 0.3499, 0.1059], ["Mo", 0.3299, 0.0167, 0.0498], ["S", 0.9974, 0.683, 0.9929], ["S", 0.9959, 0.6838, 0.1051], ["Mo", 0.1645, 0.1831, 0.0502], ["S", 0.8291, 0.8486, 0.9918], ["S", 0.83, 0.8498, 0.1037], ["Mo", 0.3302, 0.517, 0.051], ["S", 0.9996, 0.184, 0.994], ["S", 0.9961, 0.1815, 0.1059], ["Mo", 0.4968, 0.8513, 0.0502], ["S", 0.1647, 0.516, 0.9947], ["S", 0.1624, 0.5167, 0.1068], ["Mo", 0.4976, 0.3502, 0.0499], ["S", 0.1647, 0.0176, 0.9934], ["S", 0.1622, 0.0147, 0.1058], ["Mo", 0.663, 0.6831, 0.049], ["S", 0.331, 0.3515, 0.9943], ["S", 0.3311, 0.3495, 0.1065], ["Mo", 0.8304, 0.0163, 0.0485], ["S", 0.4947, 0.684, 0.9952], ["S", 0.4986, 0.6848, 0.1066], ["Mo", 0.6634, 0.183, 0.0495], ["S", 0.3299, 0.8501, 0.9937], ["S", 0.3292, 0.85, 0.1062], ["Mo", 0.8307, 0.5163, 0.0491], ["S", 0.4967, 0.1835, 0.9935], ["S", 0.497, 0.1829, 0.106], ["Mo", 0.9968, 0.8496, 0.0484], ["S", 0.6632, 0.5159, 0.9935], ["S", 0.6649, 0.5175, 0.1056], ["Mo", 0.9974, 0.3494, 0.05], ["S", 0.6627, 0.0166, 0.993], ["S", 0.6655, 0.0176, 0.105], ["O", 0.7611, 0.927, 0.5882], ["O", 0.0762, 0.623, 0.514], ["P", 0.2662, 0.4622, 0.2605], ["O", 0.0065, 0.4912, 0.9071], ["P", 0.6644, 0.6313, 0.8651], ["O", 0.5426, 0.2666, 0.6837], ["N", 0.3793, 0.7948, 0.3612], ["O", 0.4732, 0.6411, 0.3395], ["P", 0.3371, 0.4619, 0.6379], ["O", 0.9126, 0.2589, 0.3176], ["P", 0.7841, 0.8863, 0.3797], ["O", 0.1607, 0.5319, 0.8325], ["O", 0.0214, 0.8732, 0.7212], ["O", 0.2241, 0.0075, 0.7785], ["O", 0.3105, 0.4004, 0.4538], ["O", 0.5881, 0.9931, 0.2128], ["P", 0.6216, 0.1373, 0.7705], ["O", 0.1465, 0.2394, 0.5391], ["P", 0.6689, 0.0726, 0.6733], ["P", 0.7237, 0.4449, 0.5749], ["P", 0.8944, 0.1084, 0.3073], ["P", 0.4694, 0.4686, 0.7894], ["P", 0.2871, 0.8562, 0.3495], ["P", 0.9874, 0.7912, 0.2362], ["O", 0.3443, 0.5954, 0.235], ["N", 0.6289, 0.5337, 0.3168], ["N", 0.0691, 0.8548, 0.8955], ["O", 0.5594, 0.6049, 0.757], ["N", 0.263, 0.1726, 0.4124], ["P", 0.3114, 0.9321, 0.7566], ["O", 0.6949, 0.3043, 0.8808], ["O", 0.8817, 0.19, 0.8994], ["P", 0.7829, 0.661, 0.316], ["P", 0.7464, 0.2853, 0.8349], ["O", 0.5892, 0.8542, 0.7636], ["O", 0.8531, 0.8087, 0.528], ["P", 0.2033, 0.0493, 0.3755], ["O", 0.1702, 0.368, 0.6212], ["O", 0.0153, 0.6428, 0.8351], ["O", 0.748, 0.024, 0.2836], ["O", 0.5778, 0.494, 0.8322], ["O", 0.0567, 0.6037, 0.6061], ["O", 0.3301, 0.0997, 0.2332], ["P", 0.6828, 0.9466, 0.2304], ["O", 0.056, 0.9405, 0.3713], ["O", 0.0981, 0.9105, 0.2725], ["P", 0.6465, 0.764, 0.7739], ["O", 0.8204, 0.8515, 0.4254], ["O", 0.9359, 0.1857, 0.594], ["O", 0.4198, 0.4054, 0.6158], ["O", 0.2669, 0.1134, 0.3213], ["O", 0.4207, 0.8147, 0.5516], ["O", 0.3631, 0.5107, 0.8127], ["O", 0.3313, 0.5686, 0.8968], ["P", 0.9959, 0.6219, 0.3728], ["O", 0.2486, 0.7845, 0.769], ["P", 0.7127, 0.6573, 0.5195], ["O", 0.7873, 0.0029, 0.5005], ["O", 0.6236, 0.7364, 0.5291], ["O", 0.9742, 0.4836, 0.3465], ["O", 0.7065, 0.2042, 0.6393], ["P", 0.2738, 0.3173, 0.4031], ["O", 0.9509, 0.4466, 0.2545], ["O", 0.9629, 0.8232, 0.8085], ["O", 0.801, 0.0529, 0.665], ["O", 0.4317, 0.4125, 0.3775], ["O", 0.1651, 0.1403, 0.7103], ["O", 0.17, 0.3361, 0.3761], ["O", 0.6173, 0.7886, 0.2448], ["P", 0.6315, 0.298, 0.6419], ["O", 0.9912, 0.0034, 0.6321], ["O", 0.4138, 0.333, 0.7674], ["O", 0.8134, 0.4398, 0.5378], ["O", 0.5316, 0.9512, 0.6674], ["N", 0.4461, 0.6645, 0.4312], ["P", 0.4827, 0.5047, 0.332], ["N", 0.8613, 0.6839, 0.2685], ["P", 0.0223, 0.5149, 0.8549], ["P", 0.0897, 0.2956, 0.5739], ["O", 0.6907, 0.5699, 0.5682], ["P", 0.9648, 0.7476, 0.8583], ["O", 0.7129, 0.146, 0.7254], ["P", 0.3407, 0.6655, 0.5618], ["P", 0.8864, 0.0411, 0.6209], ["O", 0.8482, 0.6177, 0.7482], ["O", 0.6863, 0.5774, 0.4756], ["P", 0.4743, 0.7413, 0.3822], ["P", 0.327, 0.5489, 0.4626], ["O", 0.1803, 0.3306, 0.2297], ["P", 0.7627, 0.8902, 0.5329], ["O", 0.3372, 0.4965, 0.6889], ["P", 0.1387, 0.6556, 0.4613], ["O", 0.1681, 0.3173, 0.8656], ["O", 0.7624, 0.4545, 0.6317], ["O", 0.5825, 0.2971, 0.5866], ["O", 0.3529, 0.5662, 0.5176], ["O", 0.9075, 0.3859, 0.8234], ["O", 0.71, 0.1306, 0.8166], ["O", 0.0151, 0.1182, 0.2814], ["P", 0.1103, 0.5708, 0.5633], ["P", 0.2577, 0.0217, 0.2759], ["O", 0.8695, 0.0445, 0.3601], ["O", 0.8649, 0.6336, 0.3597], ["P", 0.1711, 0.0183, 0.7255], ["O", 0.2954, 0.9701, 0.3845], ["P", 0.2513, 0.4673, 0.8551], ["O", 0.6297, 0.8682, 0.3783], ["O", 0.3201, 0.9257, 0.2979], ["O", 0.1776, 0.5299, 0.4532], ["N", 0.8113, 0.6532, 0.8774], ["O", 0.0666, 0.7153, 0.2177], ["O", 0.8156, 0.9873, 0.2004], ["O", 0.1598, 0.4664, 0.3001], ["O", 0.2647, 0.792, 0.4558], ["O", 0.6708, 0.2965, 0.7857], ["O", 0.2742, 0.9695, 0.7027], ["P", 0.9977, 0.4163, 0.2998], ["O", 0.055, 0.409, 0.5509], ["P", 0.9056, 0.7669, 0.7556], ["O", 0.1257, 0.7373, 0.3428], ["O", 0.9554, 0.8632, 0.1974], ["O", 0.3653, 0.4251, 0.2925], ["O", 0.6748, 0.7535, 0.8297], ["N", 0.4686, 0.0353, 0.7694], ["O", 0.5758, 0.6219, 0.907], ["O", 0.3785, 0.6095, 0.6068], ["O", 0.7936, 0.8191, 0.7488], ["O", 0.7826, 0.8, 0.3333], ["N", 0.0077, 0.6131, 0.427], ["H", 0.5149, 0.7287, 0.2395], ["H", 0.0244, 0.6172, 0.2287], ["H", 0.1182, 0.2399, 0.2477], ["H", 0.8691, 0.9328, 0.2023], ["H", 0.9687, 0.1999, 0.8866], ["H", 0.9121, 0.2837, 0.9116], ["H", 0.4354, 0.5927, 0.901], ["H", 0.1676, 0.9166, 0.8823]]}, "definitions": "The barrier for holes is the channel's valence edge less the insulator's, and that for electrons is the insulator's conduction edge less the channel's. By our own rule, the glass's valence edge passes over one filled level for every 20 anions, which in oxides usually puts it 0.2 to 0.7 eV under the highest, and with nitrogen can put it further. Its conduction edge passes over up to as many empty levels that are spread over fewer than ten atoms.", "notes_on_the_results": {"why_null": "Most of this design's stacks have no gap, so charge can cross their interfaces and pin the line-up. The mean barriers are left null, as are those of each stack with no gap."}, "run_times": ["r²SCAN and HSE06 on the channel in our DFT code, 2 runs (3 to 12 atoms): 8 to 30 s each on 16 vCPUs (AMD EPYC, Intel Xeon).", "melt, quench and vibrations of the glass with PET-MAD, 6 runs (115 atoms): 1,892 to 2,780 s each on 4 vCPUs (AMD EPYC).", "r²SCAN relaxation of the glass in our DFT code, 4 runs (115 atoms): 360 to 850 s each on 16 vCPUs (AMD EPYC, Intel Xeon).", "levels of the glass in our DFT code, once with HSE06 and twice with dielectric-dependent PBE0, 4 runs (115 atoms): 270 to 405 s each on 16 vCPUs (AMD EPYC).", "r²SCAN relaxation of the glass in our DFT code, with no result, 2 runs: 661 to 1,967 s each on 16 vCPUs (AMD EPYC).", "melt and quench of the film with PET-MAD, 16 runs (137 atoms): 954 to 2,561 s each on 4 vCPUs (AMD EPYC, Intel Xeon).", "relaxation of the sheet on the film with PET-MAD and D3, 16 runs (173 atoms): 569 to 816 s each on 4 vCPUs (AMD EPYC).", "r²SCAN+rVV10 relaxation of the stack in our DFT code, 16 runs (173 atoms): 70 to 200 s each on 16 vCPUs (AMD EPYC, Intel Xeon)."]}